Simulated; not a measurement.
{"material": "amorphous SiO₂/largely crystalline HfO₂ with an oxide layer of Ta, at 10.9×10¹⁴ cations/cm²", "family": "thinner and thicker dipole layers between amorphous silica and largely crystalline hafnia", "design": {"dopant": "Ta", "codopant": null, "share": 50, "cations": 12}, "added_cations_1e14_per_cm2": {"Ta": 10.88}, "method": "Learned potentials made this structure. NEP89 quenched the two films, and PET-MAD relaxed them, and then, with every mass set to 25 u, melted the middle of the stack at 5000 K, held it at 3200 K for 4.5 ps, cooled it to 1400 K in 9 ps and then to 100 K, and relaxed it. r²SCAN at 500 eV (PAW, Γ point, dipole correction) then relaxed it for up to 12 steps, towards 0.12 eV/Å. Atoms tagged 0 stayed where the potentials put them, and those tagged 2 moved as one body. The undoped stacks' and crystalline oxides' values were calculated beforehand in the DFT code, with the same PAW files. A threshold shift is the vacuum step of a blank, which is the same stack with a layer of HfO₂, less this stack's. The blank's layer has as many cations as this one. What HSE06 adds to the blank is taken from a blank with eight. No cell was tested for whether bonds still join the silica to the hafnia.", "check_against_measurements": "At this dose the method failed its check. With La, Al and Y, mean shifts from the blank were 0.37 V off, where predicting no shift gives 0.29, though the three came out in the measured order. From the stack with no layer, which wasn't the check's zero, they were 0.20 V off. The measured values were interpolated or scaled from other doses, and the other elements and quantities are unchecked at this one. Measured with Ta alone, in other stacks: about +0.1 V from a cap of unknown dose (Sato et al., VLSI Symposium 2008).", "limits": "There is no silicon channel, gate metal or fixed charge, and the layer was put at the interface by hand. The potentials have no explicit long-range electrostatics. PET-MAD's energies favour large dipoles more than r²SCAN's do, so it probably exaggerates differences between layers. The slab's free faces can set its gap. The melt's height is fixed by an assumed volume for each oxide, which the added thickness mostly repeats.", "note": "This is one small glass. Its step scatters from glass to glass by 0.6 to 1.2 V, depending on the layer, so only the mean of many is a prediction. A state's shares are as the DFT code divides it among the atoms, and another division would give other shares.", "zero_of_the_shifts": "The blank only adds HfO₂ to HfO₂, which should shift nothing, yet its vacuum step lies 0.41 ± 0.05 V from that of the stack with no layer, for an unknown cause. So the zero of these shifts is unsure by about that much, and those from the blank were mostly more negative than the measured ones. This layer's mean shift is negative from the blank and positive from the stack with no layer, so the calculation doesn't show which way it moves a threshold.", "threshold_shift_of_all_cells_V": {"mean": -0.365, "standard_error": 0.061, "cells": 128, "mean_from_the_stack_with_no_layer": 0.045}, "r2SCAN": {"vacuum_step_hafnia_less_silica_eV": -0.42, "slab_gap_eV": 3.287, "highest_filled_state_shares": {"O": 0.95, "Si": 0.0, "Hf": 0.05, "Ta": 0.0}, "lowest_empty_state_shares": {"O": 0.33, "Si": 0.01, "Hf": 0.02, "Ta": 0.65}, "threshold_shift_V": -1.323, "largest_force_left_eV_per_angstrom": 0.11, "dopants": {"Ta": {"effective_coordination_number": 4.92, "oxygen_bond_angstrom": 1.932, "share_of_its_oxygens_on_Si": 0.2, "share_of_its_oxygens_on_Hf": 0.54}}, "Si_O_Si_bridges": 43, "oxygens_on_one_Si": 10, "O_O_bonds": 0}, "structure_from_the_learned_potentials": {"cell_angstrom": [10.5, 10.5, 31.0], "elements": "O O O O Si O O Si Si Si O O Si O O O O Si Si O O O O O Si Si O Si O O O O O Si Si Si O Si Si Si Si O O O O O O Si O O O O O O O O O O Si Si Si O O Si O O Si O O O Si O O O O O Hf O O Hf O O O O Hf O O O O O O O Hf O Hf O Hf O O Hf O O Hf Hf Hf Hf O Hf Hf O O Hf O O Hf O O O O O O Hf Hf O Hf O O O O O Hf Hf Hf O O Hf O Hf O O Hf O O O O O O Ta Ta O O O O Ta O O Ta O O O O O O Ta Ta Ta O O O O Ta Ta Ta Ta O O O O O O O O Ta O O O", "tags": "101101000001100010010001011001010111111110001101100101011110111010010001211112222122122111112211122211121112211212122121211121121212222212211222111111111111111111111111111111111111111111", "positions_angstrom": [[2.313, 6.548, 10.215], [8.428, 9.501, 7.248], [1.323, 2.631, 9.364], [8.646, 0.877, 13.039], [6.46, 1.243, 5.772], [7.467, 6.663, 11.507], [7.334, 5.438, 5.489], [0.918, 10.482, 6.286], [5.293, 10.36, 8.017], [8.407, 6.592, 5.947], [3.147, 2.494, 5.855], [8.611, 10.286, 17.603], [7.589, 8.264, 11.193], [2.041, 4.934, 5.825], [6.105, 4.55, 7.739], [6.341, 0.931, 7.364], [5.109, 10.296, 9.623], [0.314, 2.493, 8.099], [7.405, 8.448, 7.944], [1.774, 9.995, 9.986], [0.814, 1.424, 7.009], [8.409, 8.034, 5.117], [5.873, 8.886, 7.555], [4.648, 5.28, 9.874], [0.693, 5.272, 6.693], [4.88, 9.296, 10.89], [1.711, 4.917, 14.903], [3.574, 0.929, 5.9], [9.287, 2.164, 8.492], [5.302, 2.772, 9.575], [3.861, 0.274, 7.376], [3.657, 9.873, 11.806], [2.281, 0.068, 5.388], [0.522, 9.481, 9.079], [5.594, 9.968, 15.255], [0.103, 5.172, 11.824], [7.124, 5.093, 13.643], [0.903, 6.566, 9.454], [9.116, 1.334, 9.867], [7.627, 5.161, 12.109], [2.166, 10.431, 11.5], [7.872, 6.982, 7.439], [10.147, 10.115, 5.338], [5.003, 0.852, 5.102], [6.285, 9.146, 11.704], [0.17, 7.993, 9.54], [0.218, 3.897, 7.358], [6.429, 2.565, 10.723], [2.16, 1.545, 11.612], [9.927, 5.966, 5.922], [1.153, 6.205, 7.921], [4.53, 7.798, 10.42], [7.592, 0.254, 5.112], [0.995, 9.959, 12.577], [3.555, 4.084, 7.866], [7.57, 1.501, 10.246], [3.824, 5.93, 12.271], [6.945, 4.047, 11.134], [1.065, 2.543, 10.972], [6.264, 4.364, 6.107], [3.827, 6.374, 10.711], [9.737, 10.377, 9.521], [10.421, 5.569, 10.253], [4.898, 4.13, 8.779], [10.05, 1.949, 11.055], [6.743, 2.852, 5.657], [3.355, 4.049, 6.24], [1.168, 3.925, 11.8], [0.94, 9.397, 7.49], [4.732, 4.597, 5.552], [8.635, 9.6, 5.639], [7.599, 8.465, 9.572], [4.525, 9.527, 24.083], [3.198, 8.703, 17.572], [1.283, 5.496, 19.165], [3.532, 1.879, 19.919], [2.758, 4.5, 17.956], [7.294, 0.78, 25.842], [1.996, 9.525, 23.876], [0.754, 2.527, 25.465], [7.294, 7.783, 25.854], [9.547, 5.595, 15.072], [7.294, 4.276, 25.848], [4.851, 4.281, 25.891], [9.944, 9.066, 16.703], [4.851, 7.775, 25.894], [4.53, 2.529, 24.078], [5.426, 6.606, 21.564], [2.328, 9.328, 19.954], [8.389, 4.371, 22.313], [0.868, 1.67, 20.1], [0.804, 4.041, 21.136], [5.999, 2.528, 25.471], [9.773, 9.526, 24.085], [10.067, 0.228, 19.327], [8.811, 2.551, 20.39], [3.253, 0.087, 18.605], [4.852, 0.78, 25.894], [7.245, 6.036, 23.893], [5.998, 9.527, 25.474], [5.002, 9.869, 19.286], [7.431, 6.835, 19.774], [6.766, 0.153, 18.432], [0.749, 6.028, 25.467], [2.15, 2.41, 21.56], [1.5, 9.262, 21.832], [6.167, 2.071, 18.511], [3.411, 7.777, 24.362], [5.994, 6.028, 25.474], [3.199, 4.145, 22.102], [5.95, 1.797, 21.308], [8.658, 7.779, 24.376], [6.178, 9.217, 21.494], [7.244, 9.529, 23.889], [2.009, 5.741, 21.278], [4.528, 6.029, 24.074], [10.106, 4.281, 25.896], [0.912, 7.349, 21.477], [2.047, 7.781, 25.84], [6.001, 10.02, 16.779], [9.774, 6.031, 24.081], [10.323, 3.607, 19.324], [4.541, 8.152, 20.766], [2.685, 0.624, 22.226], [3.414, 4.279, 24.359], [9.626, 2.033, 18.113], [9.041, 5.02, 18.627], [2.001, 2.53, 23.876], [2.944, 6.287, 17.207], [2.047, 4.274, 25.834], [1.724, 7.565, 18.589], [3.416, 0.778, 24.36], [8.662, 4.28, 24.374], [10.107, 0.779, 25.894], [9.777, 2.531, 24.082], [0.753, 9.525, 25.466], [3.208, 6.842, 19.915], [8.664, 0.779, 24.371], [2.047, 0.775, 25.83], [3.305, 8.1, 22.26], [7.237, 6.03, 21.621], [1.998, 6.034, 23.881], [10.105, 7.776, 25.898], [7.25, 2.533, 23.887], [8.843, 8.878, 12.051], [4.984, 0.892, 14.612], [10.098, 0.229, 15.235], [7.608, 2.676, 21.758], [0.177, 1.851, 16.479], [0.879, 0.248, 17.537], [8.554, 7.587, 17.088], [2.527, 7.194, 14.464], [0.044, 8.732, 18.698], [4.349, 7.419, 16.484], [8.287, 0.86, 22.348], [9.488, 3.002, 15.578], [8.156, 4.366, 15.128], [4.706, 5.954, 15.233], [9.155, 4.625, 12.266], [0.763, 7.416, 16.606], [7.116, 2.655, 14.661], [6.504, 4.131, 20.752], [3.86, 3.509, 13.958], [9.822, 9.845, 13.422], [3.407, 5.373, 14.046], [0.749, 6.608, 14.792], [3.686, 0.992, 16.927], [10.001, 8.334, 14.565], [1.178, 3.258, 17.655], [8.423, 7.732, 22.223], [3.597, 2.205, 15.426], [6.888, 1.243, 13.561], [5.215, 2.889, 19.877], [7.738, 6.266, 18.012], [8.046, 10.187, 19.957], [0.558, 6.348, 12.807], [5.796, 7.08, 17.537], [7.251, 4.908, 16.625], [1.762, 1.998, 15.3], [10.191, 9.905, 21.249], [4.18, 4.356, 19.286], [5.881, 1.82, 12.061], [7.93, 9.533, 21.758], [6.96, 9.978, 14.368], [3.898, 3.589, 16.592], [4.662, 8.694, 15.068]]}, "structure_after_r2SCAN": {"cell_angstrom": [10.5, 10.5, 31.0], "elements": "O O O O Si O O Si Si Si O O Si O O O O Si Si O O O O O Si Si O Si O O O O O Si Si Si O Si Si Si Si O O O O O O Si O O O O O O O O O O Si Si Si O O Si O O Si O O O Si O O O O O Hf O O Hf O O O O Hf O O O O O O O Hf O Hf O Hf O O Hf O O Hf Hf Hf Hf O Hf Hf O O Hf O O Hf O O O O O O Hf Hf O Hf O O O O O Hf Hf Hf O O Hf O Hf O O Hf O O O O O O Ta Ta O O O O Ta O O Ta O O O O O O Ta Ta Ta O O O O Ta Ta Ta Ta O O O O O O O O Ta O O O", "tags": "101101000001100010010001011001010111111110001101100101011110111010010001211112222122122111112211122211121112211212122121211121121212222212211222111111111111111111111111111111111111111111", "positions_angstrom": [[2.28, 6.5, 10.224], [8.428, 9.501, 7.248], [1.303, 2.586, 9.379], [8.557, 0.618, 12.933], [6.46, 1.243, 5.772], [7.299, 6.55, 11.457], [7.334, 5.438, 5.489], [0.918, 10.482, 6.286], [5.293, 10.36, 8.017], [8.407, 6.592, 5.947], [3.147, 2.494, 5.855], [8.354, 9.986, 17.459], [7.504, 8.146, 11.167], [2.041, 4.934, 5.825], [6.105, 4.55, 7.739], [6.341, 0.931, 7.364], [5.073, 10.251, 9.618], [0.314, 2.493, 8.099], [7.405, 8.448, 7.944], [1.769, 9.955, 9.975], [0.814, 1.424, 7.009], [8.409, 8.034, 5.117], [5.873, 8.886, 7.555], [4.65, 5.269, 9.873], [0.693, 5.272, 6.693], [4.83, 9.259, 10.888], [1.52, 4.616, 14.639], [3.574, 0.929, 5.9], [9.287, 2.164, 8.492], [5.244, 2.72, 9.516], [3.861, 0.274, 7.376], [3.618, 9.842, 11.812], [2.281, 0.068, 5.388], [0.512, 9.455, 9.073], [5.54, 9.53, 15.07], [0.038, 5.119, 11.754], [7.008, 4.865, 13.535], [0.882, 6.543, 9.45], [9.085, 1.298, 9.837], [7.535, 5.041, 12.023], [2.113, 10.364, 11.505], [7.872, 6.982, 7.439], [10.147, 10.115, 5.338], [5.003, 0.852, 5.102], [6.25, 9.111, 11.69], [0.153, 7.969, 9.531], [0.218, 3.897, 7.358], [6.371, 2.443, 10.654], [2.07, 1.473, 11.644], [9.927, 5.966, 5.922], [1.153, 6.205, 7.921], [4.48, 7.749, 10.474], [7.592, 0.254, 5.112], [0.95, 9.818, 12.544], [3.555, 4.084, 7.866], [7.521, 1.402, 10.147], [3.746, 5.767, 12.253], [6.911, 3.92, 11.029], [1.006, 2.485, 10.98], [6.264, 4.364, 6.107], [3.787, 6.314, 10.733], [9.728, 10.35, 9.501], [10.382, 5.521, 10.187], [4.898, 4.13, 8.779], [9.98, 1.922, 11.05], [6.743, 2.852, 5.657], [3.355, 4.049, 6.24], [1.116, 3.883, 11.777], [0.94, 9.397, 7.49], [4.732, 4.597, 5.552], [8.635, 9.6, 5.639], [7.559, 8.416, 9.563], [4.194, 9.122, 23.879], [2.899, 8.368, 17.366], [1.002, 5.118, 19.002], [3.244, 1.552, 19.684], [2.566, 4.204, 17.872], [6.963, 0.375, 25.639], [1.665, 9.12, 23.673], [0.423, 2.122, 25.261], [6.962, 7.378, 25.65], [9.424, 5.336, 14.977], [6.962, 3.871, 25.645], [4.519, 3.876, 25.687], [9.662, 8.744, 16.604], [4.519, 7.37, 25.69], [4.198, 2.124, 23.874], [5.125, 6.258, 21.336], [2.126, 8.911, 19.802], [8.109, 3.969, 22.103], [0.615, 1.3, 19.935], [0.51, 3.687, 20.971], [5.668, 2.123, 25.268], [9.441, 9.121, 23.882], [9.726, -0.047, 19.205], [8.582, 2.08, 20.195], [2.848, -0.22, 18.407], [4.521, 0.374, 25.69], [6.914, 5.631, 23.69], [5.666, 9.122, 25.271], [4.666, 9.516, 19.09], [7.144, 6.504, 19.591], [6.42, -0.259, 18.27], [0.418, 5.623, 25.264], [1.858, 2.04, 21.39], [1.191, 8.889, 21.636], [5.915, 1.674, 18.276], [3.08, 7.372, 24.158], [5.662, 5.623, 25.271], [2.903, 3.766, 21.917], [5.654, 1.436, 21.108], [8.327, 7.374, 24.172], [5.82, 8.858, 21.318], [6.912, 9.124, 23.686], [1.714, 5.393, 21.147], [4.197, 5.624, 23.871], [9.775, 3.876, 25.692], [0.592, 6.999, 21.192], [1.716, 7.376, 25.637], [5.781, 9.431, 16.627], [9.443, 5.626, 23.878], [10.055, 3.319, 19.139], [4.196, 7.812, 20.556], [2.396, 0.235, 22.013], [3.083, 3.874, 24.156], [9.39, 1.744, 17.893], [8.741, 4.684, 18.496], [1.669, 2.125, 23.673], [2.714, 5.946, 17.083], [1.716, 3.869, 25.63], [1.449, 7.21, 18.459], [3.085, 0.373, 24.156], [8.331, 3.874, 24.17], [9.776, 0.374, 25.69], [9.445, 2.126, 23.878], [0.421, 9.12, 25.263], [2.921, 6.422, 19.739], [8.333, 0.374, 24.168], [1.716, 0.37, 25.627], [2.961, 7.659, 22.066], [6.904, 5.632, 21.414], [1.667, 5.629, 23.677], [9.774, 7.371, 25.694], [6.918, 2.128, 23.684], [8.81, 8.655, 11.98], [4.948, 0.5, 14.488], [9.933, -0.047, 15.173], [7.348, 2.281, 21.549], [0.024, 1.576, 16.356], [0.766, -0.002, 17.468], [8.267, 7.269, 16.935], [2.445, 6.908, 14.634], [-0.201, 8.478, 18.544], [4.055, 7.136, 16.247], [7.958, 0.455, 22.147], [9.424, 2.733, 15.349], [8.047, 4.076, 14.985], [4.523, 5.53, 15.156], [9.084, 4.58, 12.169], [0.488, 7.076, 16.536], [7.021, 2.358, 14.524], [6.277, 3.732, 20.52], [3.763, 3.146, 13.831], [9.756, 9.626, 13.361], [3.28, 4.973, 13.935], [0.614, 6.351, 14.721], [3.584, 0.581, 16.768], [9.897, 8.076, 14.466], [0.976, 2.955, 17.511], [8.081, 7.331, 22.018], [3.474, 1.818, 15.318], [6.775, 0.934, 13.453], [4.966, 2.489, 19.65], [7.411, 5.949, 17.834], [7.704, 9.794, 19.778], [0.494, 6.302, 12.724], [5.505, 6.688, 17.337], [7.073, 4.53, 16.455], [1.656, 1.619, 15.164], [9.894, 9.569, 21.07], [4.045, 4.042, 19.12], [5.825, 1.655, 11.962], [7.575, 9.132, 21.577], [6.971, 9.656, 14.309], [3.637, 3.215, 16.478], [4.6, 8.283, 14.749]]}, "run_times": ["melt and quench of 2 cells with the learned potential PET-MAD, 64 runs (186 atoms): 2,757 to 5,511 s each on 4 vCPUs (AMD EPYC, Intel Xeon).", "r²SCAN relaxation, 128 runs (186 atoms): 140 to 1,916 s each on 16 vCPUs (AMD EPYC, Intel Xeon).", "HSE06 single point, 4 runs (186 atoms): 699 to 1,373 s each on 16 vCPUs (AMD EPYC, Intel Xeon)."]}